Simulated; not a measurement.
{"formula": "Sc2Te3", "space_group": "R-3", "property": "orbital make-up of the electronic states", "method": {"name": "r²SCAN+rVV10, with Löwdin's projections of the states", "program": "our DFT code", "known_error": "In our tests on 61 crystals, our DFT code and VASP agreed within 0.05 eV on a centre and 1 point on a share nine times in ten, but another choice of orbitals often changes a share by 10 to 60% of itself, and typically moves a centre by 0.1 eV, or by 0.3 for an early metal's d and 0.7 for a metal's p."}, "notes": ["Our DFT code projects the states on free atoms' orbitals, made orthogonal by Löwdin's method, and our own script averages over energy, so counts and shares are approximate.", "A shell's centre is the mean energy of the middle 80% of its filled states, over all its element's atoms, and its marks are the means around their 10% and 90% points. Its count includes its share of the bonds, so a formally empty shell has one too.", "Energies are from the valence-band top, and states are counted down to −17 eV. A shell may have gaps between its marks, so its centre is a mean and needn't be a level. Weight in a distant band can pull a mark far out, and the centre too.", "The shares of the highest filled and the lowest empty state are means over any states that are degenerate with them. Those within 0.3 eV can differ, since a flatter band nearby can outweigh that state.", "The rest of the states lies in shells that aren't named, such as most elements' outer s, or in no orbital, as between the atoms. Most metals' empty p shells aren't projected on, so their neighbours' counts and shares take in part of that weight.", "The d shell of Sc is wide enough to take in part of the neighbours' states, so its weight in the filled states can be too high.", "These states are calculated without spin–orbit coupling, which would split Te 5p, and could mix or swap the make-up of the band edges.", "The remaining notes are on the crystal's structure and ground state.", "The ground state's two gaps alone don't show whether spin–orbit coupling has inverted the bands.", "Without spin–orbit coupling, a narrow gap in r²SCAN+rVV10 of a compound of Sb, Te, Hg or Tl can be too wide as well as too narrow.", "With spin–orbit coupling a gap in r²SCAN+rVV10 is usually too narrow, unless the bands are inverted, so it needn't be nearer the real one than the gap without."], "structure": {"cell": {"a": 7.14, "c": 20.356}, "sites": [["Sc", "3a", 0, 0, 0], ["Sc", "3b", 0, 0, 0.5], ["Sc", "6c", 0, 0, 0.1719], ["Te", "18f", -0.0012, 0.3382, 0.2501]], "relaxed_in": "r²SCAN+rVV10", "starting_structure": "a calculated one from the Open Quantum Materials Database"}, "values": {"filled_shells": {"Sc 3d": {"electrons_per_atom": 1.7, "centre_eV": -2.52, "lower_mark_eV": null, "upper_mark_eV": -1.3}, "Te 5s": {"electrons_per_atom": 1.8, "centre_eV": -10.99, "lower_mark_eV": -11.5, "upper_mark_eV": -9.9}, "Te 5p": {"electrons_per_atom": 4.6, "centre_eV": -2.57, "lower_mark_eV": -4.1, "upper_mark_eV": -1.2}}, "shares_within_0.3_eV_of_the_valence_band_top_percent": {"Te 5p": 89, "Sc 3d": 9, "the rest": 2}, "shares_within_0.3_eV_of_the_conduction_band_bottom_percent": {"Sc 3d": 87, "Te 5p": 9, "the rest": 5}, "shares_of_the_highest_filled_state_percent": {"Te 5p": 98, "the rest": 2}, "shares_of_the_lowest_empty_state_percent": {"Sc 3d": 89, "Te 5p": 6, "the rest": 5}}, "ground_state": {"method": "r²SCAN+rVV10", "program": "our DFT code", "energy_above_hull_meV_per_atom": 0, "magnetic_order": "none"}, "notes_on_the_results": {"notes": ["Part of Sc 3d lies far down, among the s bands, which pull its lower mark down to −7.1 eV, so that isn't given as a value."]}, "run_times": {"this_property": ["Our DFT code, r²SCAN+rVV10 single point with density of states (10 atoms, 5×5×5 k-mesh, 10×10×10 k-mesh for the density of states): 28 s on 16 vCPUs (AMD EPYC)."]}}